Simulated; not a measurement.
{"formula": "VO2", "space_group": "Cc", "property": "magnetic ordering temperature, exchange couplings and magnons", "method": {"name": "r²SCAN+U (U = 1 eV on V) fit to collinear orders' energies, with a classical Monte Carlo", "program": "The DFT code and UppASD 6.0.2", "known_error": "On oxides and fluorides with a U it was mostly too low, and came within a quarter of the measured ordering temperature for 7 of 9 in our first test but only 1 of 11 in a second, where it gave 0.1 to 2 times the measured one, and it was far too high for a ferromagnetic iodide."}, "notes": ["The couplings are from the energies of collinear orders, with the relaxed crystal held. 23 runs were made, in cells of up to 36 atoms. The k-meshes have 54 to 96 points.", "The Curie–Weiss temperature is much rougher than an ordering temperature, and can have the wrong sign where couplings compete.", "A coupling's neighbours are the number of such pairs that an atom of its first site has, on average.", "With the same couplings, quantum spins S would have mean-field and Curie–Weiss temperatures (S + 1)/S times as large as these classical ones.", "With a U the couplings and magnons may still be too strong. Classical spins order too low, which can hide that in the temperature.", "An element's sites are numbered as they come in the structure.", "The remaining notes are on the crystal's structure and ground state.", "r²SCAN+U can choose the wrong magnetic order, or give one to a crystal that really has none.", "A U can give moments to a compound with one d electron that really has none, as it does the metal SrVO₃, and VO₂, whose ions really pair."], "caution": "Some of these results are doubtful; see the notes after them.", "structure": {"cell": {"a": 5.531, "b": 8.154, "c": 9.052, "beta": 91.67}, "sites": [["V", "4a", 0, 0.0716, 0], ["V", "4a", 0.0132, 0.4318, 0.9934], ["V", "4a", 0.24, 0.2387, 0.2544], ["O", "4a", 0.0513, 0.2528, 0.8625], ["O", "4a", 0.1734, 0.0766, 0.37], ["O", "4a", 0.1848, 0.4174, 0.3799], ["O", "4a", 0.3185, 0.0775, 0.0889], ["O", "4a", 0.3222, 0.4198, 0.0937], ["O", "4a", 0.4518, 0.2496, 0.6291]], "relaxed_in": "r²SCAN+U (U = 1 eV on V)", "starting_structure": "a calculated one from the Alexandria database"}, "values": {"curie_temperature_K": 131, "mean_field_temperature_K": 186, "curie_weiss_temperature_K": 184, "model_keeps_the_order": true, "magnon_bandwidth_meV": 156, "spin_wave_stiffness_meV_Å2": 164, "exchange_stiffness_pJ_per_m": 1.9, "mean_spins_with_what_they_induce_μB": {"V1": 1.0, "V2": 1.0, "V3": 1.0}, "chief_couplings": [{"pair": "V1–V2", "distance_Å": 2.92, "neighbours": 1, "J_meV": 5.5}, {"pair": "V1–V2", "distance_Å": 2.94, "neighbours": 1, "J_meV": 7.0}, {"pair": "V1–V2", "distance_Å": 3.06, "neighbours": 1, "J_meV": 5.9}, {"pair": "V2–V3", "distance_Å": 2.95, "neighbours": 1, "J_meV": 6.8}, {"pair": "V2–V3", "distance_Å": 3.08, "neighbours": 1, "J_meV": 4.8}, {"pair": "V2–V3", "distance_Å": 3.69, "neighbours": 1, "J_meV": 8.3}, {"pair": "V2–V3", "distance_Å": 3.79, "neighbours": 1, "J_meV": 1.7}, {"pair": "V1–V3", "distance_Å": 2.96, "neighbours": 1, "J_meV": 6.5}, {"pair": "V1–V3", "distance_Å": 3.04, "neighbours": 1, "J_meV": 6.2}, {"pair": "V1–V3", "distance_Å": 3.64, "neighbours": 1, "J_meV": 12.7}, {"pair": "V1–V1", "distance_Å": 4.67, "neighbours": 2, "J_meV": 1.9}, {"pair": "V1–V1", "distance_Å": 4.93, "neighbours": 2, "J_meV": 3.8}]}, "measured": ["Measured on V2O4 (rutile, P42/mnm): Curie-Weiss temperature -720 K (magnetic susceptibility)."], "ground_state": {"method": "r²SCAN+U", "program": "dft", "energy_above_hull_meV_per_atom": 80, "magnetic_order": "ferromagnetic"}, "notes_on_the_results": {"notes": ["They are fitted to E = −Σ J e·e over pairs of unit vectors, so a positive J favours parallel spins. There are 16 couplings, out to 4.9 Å, which take in those of longer bonds. Of the couplings, 4 are too small to tell from none, and taken as none. The fit has no separate term for 4 bonds within that reach, the shortest at 4.93 Å, so their couplings are either missing or taken in by others. The fit misses the energies by 0.89 meV per spin, where those energies span 33 meV per spin. So large a misfit could hide weak couplings that matter, so the results are rough.", "All of one atom's couplings add up to: V1 +55.2, V2 +40.1, V3 +47.1 meV.", "In the model this order is stable against every small turn, so no spiral, canting or other order lies lower.", "The magnons are from linear spin-wave theory without anisotropy. Their stiffness is the geometric mean of three principal values that run from 120 to 230 meV Å².", "The remaining notes are on the crystal's structure and ground state.", "The crystal lies 80 meV per atom above another structure of this formula, one from our own calculations in space group P2_1/c.", "Another structure of this formula, a measured one (COD 3000344) in space group P2_1/c, lies 71 meV per atom below the crystal."]}, "run_times": {"this_property": ["r²SCAN+U single point, 23 runs (spin-polarised): from 9 s (18 atoms, 96 k-points) to 82 s (36 atoms, 54 k-points) on 16 vCPUs (AMD EPYC), summing to 11 min.", "UppASD, classical Heisenberg Monte Carlo temperature scan with the model's ground state and spin waves (6 spins and 24 couplings per cell, supercells of some thousands of spins): 20 s on 16 vCPUs (AMD EPYC).", "Together these used 2.9 vCPU-hours."]}}